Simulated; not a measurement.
{"formula": "K3PmHo2Se6", "space_group": "C2/m", "property": "band gap", "method": {"name": "HSE06, without phonons or spin–orbit coupling", "program": "our DFT code", "known_error": "In our tests on six semiconductors with 4f electrons in the core, HSE06's gap was narrower than the measured one, mostly an edge of absorption, by 0.35 eV on average and by up to 0.6."}, "notes": ["HSE06's band edges were sought on its k-mesh, at points where the ground state's bands lie at or near their edges, and where its own levels pointed to a narrower gap. So a place that symmetry doesn't fix is usually taken from those bands, and is only rough.", "Real 4f levels can lie within the gap, and absorb light below it.", "Coordinates of k are in the reciprocal axes of the conventional cell.", "The remaining notes are on the crystal's structure and ground state.", "Pm and Ho are calculated as trivalent, with their 4f electrons held in the core, so those moments and levels are left out. Their PAW files are pslibrary's, regenerated with an added f projector that was set by agreement with VASP."], "values": {"band_gap_eV": 2.69, "gap_type": "indirect", "valence_top_at": "Γ", "conduction_bottom_at": "zone-boundary point k = (0, 1, 0)", "least_direct_gap_eV": 3.2, "least_direct_gap_at": "near k = (0, 0.85, 0)"}, "structure": {"cell": {"a": 7.261, "b": 12.58, "c": 7.935, "beta": 107.78}, "sites": [["K", "2a", 0, 0, 0], ["K", "4g", 0, 0.3351, 0], ["Pm", "2d", 0, 0.5, 0.5], ["Ho", "4h", 0, 0.1669, 0.5], ["Se", "4i", 0.2283, 0, 0.7082], ["Se", "8j", 0.2402, 0.3295, 0.7088]], "relaxed_in": "r²SCAN+rVV10", "starting_structure": "a calculated one from the Alexandria database"}, "ground_state": {"method": "r²SCAN+rVV10", "program": "our DFT code", "energy_above_hull_meV_per_atom": 2, "band_gap_eV": 2.22, "magnetic_order_without_4f_moments": "none"}, "run_times": {"this_property": ["Our DFT code, HSE06 single point with band energies (12 atoms, 30 k-points, bands at 6 k-points): 3.0 min on 16 vCPUs (Intel Xeon)."]}}